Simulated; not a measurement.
{"formula": "La8Ag2Sn", "space_group": "C2/m", "property": "Bader charges", "method": {"name": "r²SCAN, with Bader's analysis of the density", "program": "our DFT code", "known_error": "In our tests on over 100 crystals, our DFT code's and VASP's mean charges of an element differed by 0.01 e in the median, and by about 0.3 e at most, in perchlorates, where our DFT code's match a calculation with all the electrons."}, "notes": ["Sites are numbered by element in the order of the structure's list, and are given only where an element's atoms differ by 0.05 e or more.", "A Bader charge is not an oxidation state: in a salt it's usually smaller, and in an alloy it also counts how the atoms share the space.", "Our own script averages the atoms' charges, and gives any maximum of the density on a bond between two like atoms of a non-metal or metalloid to those atoms.", "Electrons between the atoms, as in an electride, count as an atom's unless the density has a maximum there.", "The values leave out spin–orbit coupling."], "structure": {"cell": {"a": 18.245, "b": 5.13, "c": 8.364, "beta": 115.33}, "sites": [["La", "4i", 0.0884, 0, 0.4562], ["La", "4i", 0.1799, 0, 0.9694], ["La", "4i", 0.3223, 0, 0.7247], ["La", "4i", 0.4589, 0, 0.2355], ["Ag", "4i", 0.3101, 0, 0.3428], ["Sn", "2a", 0, 0, 0]], "relaxed_in": "r²SCAN", "starting_structure": "a calculated one from the Alexandria database"}, "values": {"mean_charges_e": {"La": 0.65, "Ag": -1.7, "Sn": -1.84}, "charges_of_unlike_sites_e": {"La1": 0.49, "La2": 0.6, "La3": 0.86, "La4": 0.65}, "mean_basin_volumes_Å3": {"La": 30.3, "Ag": 33.8, "Sn": 43.5}}, "ground_state": {"method": "r²SCAN", "program": "our DFT code", "energy_above_hull_meV_per_atom": 30, "magnetic_order": "none"}, "run_times": {"this_property": ["Our DFT code, r²SCAN single point with Bader charges (11 atoms, 240 k-points): 23 s on 16 vCPUs (AMD EPYC)."]}}